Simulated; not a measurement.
{"formula": "Mg4GeSe6", "space_group": "Cc", "property": "effective masses", "method": {"name": "r²SCAN+rVV10 without spin–orbit coupling or phonons, as the bare bands' conductivity masses, averaged over each edge's carriers at 300 K", "program": "The DFT code and BoltzTraP2 26.3.1", "known_error": "In our tests against HSE06 with spin–orbit coupling, r²SCAN's mean masses were 8% off for the electrons of 12 semiconductors and 13% off for the holes of nine, which were mostly too light."}, "notes": ["A carrier's mass is the harmonic mean over directions.", "The distance to the next band is the least at one k-point, among the states within 0.1 eV of the edge.", "The remaining notes are on the crystal's structure and ground state.", "The gap in r²SCAN+rVV10 is typically 20 to 30% too narrow, by our tests."], "values": {"electron_mass_mₑ": 0.28, "electron_masses_by_direction_mₑ": {"along a": 0.26, "along b": 0.28, "normal to the ab plane": 0.29}, "electron_density_of_states_mass_mₑ": 0.27, "effective_density_of_conduction_states_at_300_K_per_cm3": 3.4e+18, "conduction_bottom_at": "Γ", "distance_to_the_next_conduction_band_eV": 0.91, "hole_mass_mₑ": 0.89, "hole_masses_by_direction_mₑ": {"at 4° from a": 0.45, "along b": 1.1, "at 4° from the normal to the ab plane": 5.3}, "hole_density_of_states_mass_mₑ": 1.1, "effective_density_of_valence_states_at_300_K_per_cm3": 3.1e+19, "valence_top_at": "Γ", "distance_to_the_next_valence_band_eV": 0.0}, "structure": {"cell": {"a": 12.743, "b": 7.24, "c": 12.753, "beta": 110.14}, "sites": [["Mg", "4a", 0, 0.0903, 0], ["Mg", "4a", 0.135, 0.3245, 0.3515], ["Mg", "4a", 0.3235, 0.3864, 0.6931], ["Mg", "4a", 0.3465, 0.1138, 0.0046], ["Ge", "4a", 0.0702, 0.2198, 0.752], ["Se", "4a", 0.1197, 0.4801, 0.6715], ["Se", "4a", 0.1408, 0.0483, 0.2045], ["Se", "4a", 0.147, 0.2813, 0.9437], ["Se", "4a", 0.3234, 0.2403, 0.5078], ["Se", "4a", 0.3768, 0.2638, 0.1991], ["Se", "4a", 0.4527, 0.2785, 0.889]], "relaxed_in": "r²SCAN+rVV10", "starting_structure": "a calculated one from the Alexandria database"}, "ground_state": {"method": "r²SCAN+rVV10", "program": "dft", "energy_above_hull_meV_per_atom": 49, "magnetic_order": "none"}, "run_times": {"this_property": ["r²SCAN+rVV10 single point with band energies, 6 runs (22 atoms, 24 k-points): from 24 s (bands at 34 k-points) to 2.5 min (bands at 320 k-points) on 16 vCPUs (AMD EPYC), summing to 9.6 min.", "BoltzTraP2, band interpolation and Boltzmann transport (22 atoms, 5 bands, 606 irreducible k-points): 15 s on 4 vCPUs (AMD EPYC).", "Together these used 2.6 vCPU-hours."]}}